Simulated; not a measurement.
{"formula": "FeTe", "space_group": "P4/nmm", "property": "the elastic constants, and the bulk, shear and Young's moduli", "method": {"name": "small strains, starting from the crystal as relaxed in optB86b-vdW", "program": "VASP 6.6.1", "run_in": "optB86b-vdW", "as_run": ["VASP strained the relaxed crystal, in optB86b-vdW."], "by_quantity": ["bulk modulus: optB86b-vdW, Hill's mean"], "in_general": "The cell is strained slightly along each independent direction, its atoms are relaxed, and the elastic constants are read from the stresses, in the ground state's own method and magnetic order. The moduli are Hill's means for a dense polycrystal at 0 K. They say how a perfect crystal gives at first, and nothing of when it yields or breaks. Our DFT code, VASP or ABINIT gives the forces and stresses, and our own scripts fit the constants to them. Outside our DFT code they also relax the atoms, and they correct VASP's stress for its cutoff.", "caveats": ["The ground state's runs didn't search the filling of the open d or f shell, so a state of lower energy, perhaps with a gap, may have been missed.", "Real crystals have extra Fe between the layers, as in Fe₁.₀₅Te. It is left out here."]}, "notes": ["VASP strained the relaxed crystal, in optB86b-vdW."], "values": {"bulk_modulus_in_GPa": 34, "shear_modulus_in_GPa": 22, "Young's_modulus_in_GPa": 55}, "structure": {"origin_choice": 2, "cell": {"a": 3.702, "c": 6.419}, "sites": [["Fe", "2a", 0.75, 0.25, 0], ["Te", "2c", 0.25, 0.25, 0.2778]], "relaxed_in": "optB86b-vdW", "starting_structure": "a calculated one from the Materials Project"}, "notes_on_the_results": {"notes": ["Elastic constants in GPa (atoms relaxed under strains of about 2%, x along a and y in the plane of a and b, averaged over magnetic domains): C₁₁ = 77.4, C₁₂ = 34.6, C₁₃ = 16.8, C₃₃ = 38.7, C₄₄ = 19.0, C₆₆ = 38.1.", "A polycrystal, by Hill's mean: bulk modulus 33.7 GPa, shear modulus 22.3 GPa, Young's modulus 54.9 GPa, Poisson's ratio 0.23."]}, "run_times": {"this_calculation": ["The learned potential PET-OMat, finite-difference Hessian to precondition DFT's relaxation, 9 runs (8 atoms): 11 to 15 s each on 4 vCPUs (AMD EPYC), summing to 2.0 min.", "VASP, optB86b-vdW relaxation in a fixed cell for the elastic constants, 9 runs (8 atoms, 1,458 k-points, spin-polarised): from 79 min to 3.3 h (both of those: 4 steps) on 16 vCPUs, summing to 21 h.", "Together these used 337 vCPU-hours."]}}